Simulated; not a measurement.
{"formula": "NaNiAsO4", "space_group": "R-3", "property": "phonon spectrum", "method": {"name": "harmonic phonons by finite displacements in r²SCAN+U", "program": "The DFT code for the forces and phonopy 4.13 for the interpolation, with our own scripts for the force constants and sums", "known_error": "In our tests of r²SCAN on magnetic insulators, mostly with a U, the highest optical frequency at Γ, without any longitudinal shift, was typically 1% from the measured one and at worst 35% (17 crystals), and the entropy, which lacks the spins' part, up to 22% too low (4)."}, "notes": ["The force constants are from frozen waves at 8 distinct wavevectors, on a superlattice that is at least 9 Å across.", "Its magnetic state has less symmetry than its space group, as has any distortion that comes with it, which can split modes, and where it makes two kinds of one named point, the softer is listed.", "The LO–TO splitting is from Born charges and ε∞ found by perturbation theory with PBEsol+U, on the crystal as relaxed in PBEsol+U, with a U of 6.2 eV on Ni, so the longitudinal modes and the highest frequency are less sure than the rest.", "The optical frequencies at Γ are without the shift of the longitudinal modes.", "On a superlattice under 10 Å across the displacements may be off by 5% or more, since it has few of the long waves on which they rest.", "The sums over the modes are given whether or not the crystal survives to each temperature, and leave out anharmonicity, thermal expansion and the spins' part.", "An instability between the calculated wavevectors could be missed, as could a weak one to a uniform strain.", "The Debye temperature is that of a Debye spectrum with the same mean frequency, and can lie far from the usual one, which rests on the sound waves.", "The dispersion's lines are in the reciprocal axes of the conventional cell, and run from Γ up to the wave that doubles the primitive cell. A point with * is interpolated, which is least sure for the lowest branches, and can make a real mode imaginary. At ζ = 0 the longitudinal modes have their shift for that direction. On a superlattice under 10 Å across, a low mode with * can be off by half or more, as one was in our test of HfVGe. The moments make some equivalent directions unlike. Each line is only one of those, and its indices don't say which.", "Wavevectors q are in the reciprocal axes of the conventional cell.", "The remaining notes are on the crystal's structure and ground state.", "In our tests on oxides of divalent Mn or Ni, the gap in r²SCAN with a U was mostly too narrow, by up to 1.8 eV.", "r²SCAN+U can choose the wrong magnetic order, or give one to a crystal that really has none."], "values": {"has_imaginary_modes": false, "highest_frequency_cm-1": 959, "optical_frequencies_at_gamma_cm-1": [81, 81, 85, 85, 126, 126, 149, 150, 177, 178, 179, 196, 224, 248, 250, 253, 267, 267, 278, 365, 365, 379, 379, 395, 401, 444, 449, 449, 452, 453, 453, 746, 747, 758, 758, 772, 807, 907, 951], "highest_longitudinal_frequency_at_gamma_cm-1": 956, "frequencies_at_zone_boundary_cm-1": {"q = (1/2, 0, 1/2)": [31, 56, 72, 89, 100, 106, 118, 146, 151, 158, 163, 182, 189, 199, 204, 216, 223, 232, 238, 240, 276, 277, 357, 361, 374, 375, 382, 402, 404, 432, 474, 480, 486, 486, 750, 755, 775, 785, 787, 829, 911, 924], "q = (0, 0, 3/2)": [35, 35, 76, 76, 81, 88, 88, 107, 108, 166, 166, 172, 174, 175, 185, 213, 246, 248, 267, 267, 276, 294, 364, 365, 380, 380, 395, 429, 449, 449, 450, 451, 452, 453, 746, 747, 758, 758, 799, 807, 951, 959], "q = (0, 1/2, 1)": [40, 53, 67, 102, 115, 119, 123, 129, 137, 149, 163, 177, 188, 195, 201, 222, 223, 234, 242, 248, 273, 278, 357, 363, 372, 374, 384, 400, 404, 430, 474, 481, 484, 485, 750, 755, 773, 784, 789, 828, 916, 920]}, "dispersion_cm-1": {"(ζ, 0, 0)": {"ζ = 0": [0, 0, 0, 81, 85, 85, 118, 126, 126, 150, 155, 177, 178, 179, 196, 224, 249, 250, 253, 267, 278, 281, 365, 365, 379, 382, 395, 401, 444, 449, 449, 453, 453, 499, 747, 758, 758, 772, 807, 821, 907, 951], "ζ = 3/4*": [46, 56, 71, 81, 92, 100, 112, 125, 130, 155, 167, 178, 186, 190, 195, 213, 234, 237, 248, 261, 275, 281, 360, 364, 375, 381, 394, 398, 408, 442, 465, 466, 479, 490, 747, 756, 765, 777, 792, 822, 923, 936], "ζ = 3/2": [40, 53, 67, 102, 115, 119, 123, 129, 137, 149, 163, 177, 188, 195, 201, 222, 223, 234, 242, 248, 273, 278, 357, 363, 372, 374, 384, 400, 404, 430, 474, 481, 484, 485, 750, 755, 773, 784, 789, 828, 916, 920]}, "(ζ, ζ, 0)": {"ζ = 0": [0, 0, 0, 81, 85, 85, 118, 126, 126, 150, 155, 177, 178, 179, 196, 224, 249, 250, 253, 267, 278, 281, 365, 365, 379, 382, 395, 401, 444, 449, 449, 453, 453, 499, 747, 758, 758, 772, 807, 821, 907, 951], "ζ = 1/3*": [15, 54, 92, 96, 106, 112, 117, 136, 141, 146, 157, 175, 180, 211, 215, 222, 226, 233, 240, 245, 250, 294, 338, 367, 378, 380, 382, 401, 402, 429, 469, 469, 493, 494, 750, 751, 784, 788, 805, 806, 915, 918], "ζ = 1/2": [40, 53, 67, 102, 115, 119, 123, 129, 137, 149, 163, 177, 188, 195, 201, 222, 223, 234, 242, 248, 273, 278, 357, 363, 372, 374, 384, 400, 404, 430, 474, 481, 484, 485, 750, 755, 773, 784, 789, 828, 916, 920]}, "(0, 0, ζ)": {"ζ = 0": [0, 0, 0, 81, 81, 85, 85, 126, 126, 149, 150, 177, 178, 179, 196, 249, 250, 251, 253, 267, 267, 285, 365, 365, 379, 379, 395, 426, 449, 449, 449, 452, 453, 453, 746, 747, 758, 758, 798, 807, 951, 956], "ζ = 3/4*": [23, 23, 53, 78, 78, 87, 87, 116, 116, 158, 159, 176, 177, 180, 188, 226, 247, 249, 267, 267, 271, 289, 365, 365, 379, 379, 395, 427, 449, 449, 449, 452, 452, 453, 746, 747, 758, 758, 799, 807, 951, 957], "ζ = 3/2": [35, 35, 76, 76, 81, 88, 88, 107, 108, 166, 166, 172, 174, 175, 185, 213, 246, 248, 267, 267, 276, 294, 364, 365, 380, 380, 395, 429, 449, 449, 450, 451, 452, 453, 746, 747, 758, 758, 799, 807, 951, 959]}}, "density_of_states": {"bin_width_cm-1": 50, "percent_of_modes": [3, 9, 11, 11, 12, 7, 1, 13, 6, 9, 0, 0, 0, 0, 2, 10, 2, 0, 5, 0]}, "mean_frequency_cm-1": 361, "mean_frequency_by_element_cm-1": {"Na": 143, "Ni": 229, "As": 331, "O": 457}, "debye_temperature_of_the_mean_frequency_K": 693, "widest_gap_cm-1": 243, "branch_groups": [{"branches": 22, "range_cm-1": [0, 294], "kinetic_energy_percent": {"O": 32, "Na": 27, "Ni": 23, "As": 17}}, {"branches": 12, "range_cm-1": [338, 502], "kinetic_energy_percent": {"O": 84}}, {"branches": 6, "range_cm-1": [745, 832], "kinetic_energy_percent": {"O": 86, "As": 13}}, {"branches": 2, "range_cm-1": [907, 959], "kinetic_energy_percent": {"O": 84, "As": 16}}], "zero_point_energy_meV_per_atom": 67.2, "vibrational_free_energy_meV_per_atom": {"50 K": 67, "100 K": 65, "200 K": 54, "298 K": 35, "600 K": -58, "1000 K": -237}, "vibrational_entropy_J_per_K_mol_atoms": {"50 K": 2.1, "100 K": 6.4, "200 K": 14.9, "298 K": 21.7, "600 K": 36.6, "1000 K": 48.6}, "isochoric_heat_capacity_J_per_K_mol_atoms": {"50 K": 3.8, "100 K": 9.0, "200 K": 15.5, "298 K": 18.9, "600 K": 22.9, "1000 K": 24.1}, "isochoric_specific_heat_at_298_K_J_per_g_K": 0.601, "mean_on_site_force_constant_N_per_m": {"Na": 37, "Ni": 215, "As": 777, "O": 259}, "rms_displacement_along_one_axis_at_298_K_Å": {"Na": 0.229, "Ni": 0.083, "As": 0.075, "O": 0.137}, "rms_displacement_along_one_axis_at_0_K_Å": {"Na": 0.086, "Ni": 0.04, "As": 0.035, "O": 0.064}, "rms_displacement_by_axis_at_298_K_Å": {"Na": {"c": 0.098, "perpendicular to c": 0.272}, "Ni": {"c": 0.104, "perpendicular to c": 0.07}, "As": {"c": 0.073, "perpendicular to c": 0.077}, "O": {"c": 0.119, "perpendicular to c": 0.145}}}, "structure": {"cell": {"a": 4.955, "c": 26.396}, "sites": [["Na", "6c", 0, 0, 0.2129], ["Ni", "6c", 0, 0, 0.3357], ["As", "6c", 0, 0, 0.0664], ["O", "6c", 0, 0, 0.129], ["O", "18f", -0.0007, 0.3434, 0.3791]], "relaxed_in": "r²SCAN+U (U = 2.4 eV on Ni)", "starting_structure": "a calculated one from the Materials Project"}, "ground_state": {"method": "r²SCAN+U", "program": "dft", "energy_above_hull_meV_per_atom": 0, "magnetic_order": "antiferromagnetic"}, "notes_on_the_results": {"notes": ["The zone's boundary is listed only where a wave doubles the cell. The softest mode there has 61% of its kinetic energy on Na and 33% on O, and moves the atoms mostly perpendicular to c. Na moves furthest.", "The forces are those of its calculated antiferromagnetic order at 0 K."]}, "run_times": {"this_property": ["r²SCAN+U single point, 190 runs (spin-polarised): from 14 s (28 atoms, 48 k-points) to 59 s (56 atoms, 24 k-points) on 16 vCPUs (AMD EPYC), summing to 1.9 h.", "PBEsol+U single point, 2 runs (28 atoms, spin-polarised): 9 s (24 k-points) and 24 s (120 k-points) on 16 vCPUs (AMD EPYC).", "PBEsol+U relaxation (28 atoms, 24 k-points, spin-polarised, 5 steps): 19 s on 16 vCPUs (AMD EPYC).", "PBEsol+U single point with band energies, 2 runs (28 atoms, 120 k-points, spin-polarised): 29 s (bands at 23 k-points) and 56 s (bands at 131 k-points) on 16 vCPUs (AMD EPYC).", "PBEsol+U DFPT permittivity and Born charges with their ground state (28 atoms, 24 k-points, further k-points of its own for the field's response, spin-polarised): 71 s on 16 vCPUs (AMD EPYC).", "phonopy, phonon spectrum and thermal properties from given force constants (14 atoms): 8 s on 4 vCPUs (AMD EPYC).", "phonopy, phonon density of states from given force constants (14 atoms): 4 s on 4 vCPUs (AMD EPYC).", "phonopy, phonon dispersion from given force constants (14 atoms): 2 s on 4 vCPUs (AMD EPYC).", "Together these used 31 vCPU-hours."]}}